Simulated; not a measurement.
{"step": "CH3CH2OH* → CH3CHOH* + H*", "covered_by": "F*, 12 in the cell, or 11.6 a nm²", "face": "Ir(111)", "about": "Part of a network of reactions for the thermal atomic layer deposition of Ir on itself. The slab was cut from the crystal at rev-vdW-DF2's lattice (a = 3.859 Å), and is 11.1 Å thick, with its lowest 67% of atoms held. In rev-vdW-DF2's tests of this slab with Cl, CO and an adatom, a finer k-mesh than the energies' moved an energy of adsorption by up to 0.02 eV (1.0%), a wider cell (where the site was the same) by 0.05 eV (2.3%), and more held layers by 0.06 eV (2.9%), where the percentages are of those energies' mean size.", "method": "Plane-wave PAW DFT in our DFT code. rev-vdW-DF2 made the structures and vibrations, from starts that learned potentials proposed, and r²SCAN+rVV10, optB88-vdW and RPBE are single points on those structures. optB88-vdW is close kin to rev-vdW-DF2, so their agreement shows little. RPBE has no dispersion, so it binds large fragments too weakly, to the slab and to each other. A star marks what is adsorbed. Energies are electronic, with no zero-point energy unless they say so. PET-MAD ran with D3 dispersion. The slab is Ir96, with its lowest 64 atoms held, in a cell of 1.03 nm² by 30 Å, with a dipole correction. Its k-mesh is 2×2 shifted for structures and 3×3 shifted for energies, which are extrapolated from a Gaussian smearing of 0.2 eV. Each energy had a search for lower electronic states. rev-vdW-DF2's also tested for a magnet, and the other methods have spin only where it found one. In a bond or a structure the slab's atoms are marked (s) and the layer's (l), and z is from the slab's highest atom under the layer alone. Atoms count as bonded within 1.22 times the sum of their covalent radii plus 0.1 Å, and hollows of different stacking aren't told apart. Wavenumbers are with the slab held still, so by the reduced mass the stretch of a bond to one of its atoms is too low, by up to about half where that atom is much the lighter. The layer is held still too, so the stretch of a heavy atom's bond to one of its light atoms can be several times too low. The layer's copies are spectators, and whatever the equation names is added to them. Every structure has that same count, which stay whole on the slab but are arranged anew, and its energy is taken against the layer alone, as its own search arranged it, which needn't be the lowest way. What is added can squeeze the spectators into the rest of a small cell, which can cost more than on a wide face at this coverage. Only a metal atom that is added, bare or in a complex, may bond to spectators, and not if one of its ligands is their like. Any other bond to one counts as another species, and so as another step. Whether such a layer would form, or last at a process's temperature, isn't tested here. Each reactant and product is at its lowest found, in a cell of its own with the whole layer.", "the_layer_alone_in_rev-vdW-DF2": {"copies_by_their_bonds": {"F to 1 Ir": 12}}, "search": "The learned potential PET-MAD began 18 scans and 40 guesses with the bonds half made, tried tops in 112 further arrangements of the spectators, and refined the lowest. DFT tried 3 of its lowest paths, and a lower one may exist. Moves between sites, of the spectators too, are taken to be faster than the step.", "known_errors": ["Against 15 barriers of small molecules on Ru, Rh, Ir and NiAl, derived from measurements (three are those of functionals that match molecular beams, one of them RPBE), the mean absolute error was 0.41 eV (46% of the mean size) in rev-vdW-DF2, 0.50 (55%) in r²SCAN+rVV10, 0.35 (39%) in optB88-vdW and 0.16 (18%) in RPBE. On average rev-vdW-DF2 put the 7 from the gas 0.56 eV (77%) too low, the 5 splittings on the surface 0.29 eV (31%) too low and the 3 recombinations 0.28 eV (22%) too high. In rev-vdW-DF2, 29 differences between them of over 0.2 eV (0.87 on average) were 58% off, and 86% had the right sign. So rev-vdW-DF2 missed our pass mark (0.2 eV and 25%, with differences under 50% off and 85% right in sign). RPBE met it. Trends between faces are barely tested. No measured case had a halogen, a precursor or a large ligand, or was on Mo or a silicide.", "That check is of clean faces. Among spectators only two values were checked, water's binding among O on Ru and CO's barrier to burning among O on Rh (with 0.44 of a layer, against the measured 0.5), and the mean absolute error was 0.18 eV (20% of the mean size) in rev-vdW-DF2, 0.33 (37%) in r²SCAN+rVV10, 0.18 (21%) in optB88-vdW and 0.27 (30%) in RPBE. These are too few for a pass.", "A lower arrangement may exist. A fragment that is no step's reactant has seldom had such a start.", "Of 161 random states and tops on covered faces, a search twice as long from another seed found one lower by over 0.1 eV for 29 (18%), by 1.12 eV at most, and only a higher one for 25. It found one for 1 of the 2 that had none.", "In 14 random cases with no spin in the narrower cells, VASP's r²SCAN+rVV10 gave the saddles' heights over their two ends within 0.008 eV of this program's on average (1.0% of their mean size), and 0.04 eV at worst."], "outcome": "The top is a saddle that was converged on DFT's forces, with a negative curvature along its mode. DFT relaxations from its two sides gave the structures before and after it. Those could stop at 0.05 eV/Å, so either may be a shelf and no true minimum.", "top_above_the_reactants_eV": {"covered": {"rev-vdW-DF2": 0.71, "r²SCAN+rVV10": 0.71, "optB88-vdW": 0.8, "RPBE": 0.72, "range": "0.09 eV, 12% of their mean size (0.09 eV without RPBE)"}, "clean": {"rev-vdW-DF2": 0.66, "r²SCAN+rVV10": 0.7, "optB88-vdW": 0.75, "RPBE": 0.69}}, "top_above_the_free_molecule_eV": {"covered": {"rev-vdW-DF2": -1.44, "r²SCAN+rVV10": -1.83, "optB88-vdW": -1.45, "RPBE": -0.11, "range": "1.72 eV, 142% of their mean size (0.39 eV without RPBE)", "signs": "agree"}, "clean": {"rev-vdW-DF2": -0.12, "r²SCAN+rVV10": -0.3, "optB88-vdW": -0.08, "RPBE": 0.72}}, "top_above_the_products_eV": {"covered": {"rev-vdW-DF2": 0.78, "r²SCAN+rVV10": 0.84, "optB88-vdW": 0.78, "RPBE": 0.51, "range": "0.33 eV, 45% of their mean size (0.06 eV without RPBE)"}, "clean": {"rev-vdW-DF2": 0.91, "r²SCAN+rVV10": 1.06, "optB88-vdW": 0.92, "RPBE": 0.69}}, "reaction_energy_eV": {"covered": {"rev-vdW-DF2": -0.08, "r²SCAN+rVV10": -0.12, "optB88-vdW": 0.02, "RPBE": 0.21, "range": "0.33 eV, 307% of their mean size (0.14 eV without RPBE)", "signs": "differ, but only by RPBE's"}, "clean": {"rev-vdW-DF2": -0.24, "r²SCAN+rVV10": -0.35, "optB88-vdW": -0.18, "RPBE": 0.0}}, "rise_of_the_top_from_the_clean_face_eV": {"rev-vdW-DF2": -1.32, "r²SCAN+rVV10": -1.53, "optB88-vdW": -1.37, "RPBE": -0.83, "range": "0.70 eV, 55% of their mean size (0.21 eV without RPBE)", "signs": "agree"}, "rates": {"about": "By transition-state theory, at kT/h over the highest in free energy of the top and the two sides, with no tunnelling, diffusion or count of equivalent paths. Where two fragments meet, a constant is per site, and is to be multiplied by both coverages. The adsorbate's atoms vibrate harmonically on a rigid slab, with imaginary modes and those under 50 cm⁻¹ raised to that, which understates the entropy of what is loosely bound. They leave out the layer's own vibrations and the entropy of its arrangements.", "°C": [200, 300, 400], "forward": {"rev-vdW-DF2_zero_point_change_to_the_top_eV": -0.11, "rev-vdW-DF2_prefactor_over_the_top_at_300_°C_per_s": "6.4e+12", "log10_rate_constant_per_s": {"rev-vdW-DF2": [6.4, 7.6, 8.4], "r²SCAN+rVV10": [6.3, 7.5, 8.4], "optB88-vdW": [5.4, 6.8, 7.7], "RPBE": [6.3, 7.5, 8.3], "range": [1.0, 0.8, 0.7], "range_without_RPBE": [1.0, 0.8, 0.7]}}, "backward": {"rev-vdW-DF2_zero_point_change_to_the_top_eV": 0.0, "rev-vdW-DF2_prefactor_over_the_top_at_300_°C_per_s": "1.7e+13", "log10_rate_constant_per_s": {"rev-vdW-DF2": [4.9, 6.4, 7.4], "r²SCAN+rVV10": [4.3, 5.9, 7.0], "optB88-vdW": [4.9, 6.4, 7.5], "RPBE": [7.7, 8.7, 9.4], "range": [3.4, 2.8, 2.4], "range_without_RPBE": [0.6, 0.5, 0.5]}}, "from_the_gas": {"about": "Of an ideal gas that is trapped at every collision, and then either leaves or takes this step, on 15 sites a nm². It assumes a free way to where the path begins, which may be a ready hole in the layer, so the real chance may be orders of magnitude lower.", "collisions_per_site_and_s_at_10_Pa": [12000.0, 11000.0, 10000.0], "log10_chance_per_collision_if_the_way_in_is_free": {"rev-vdW-DF2": [0.0, 0.0, 0.0], "r²SCAN+rVV10": [0.0, 0.0, 0.0], "optB88-vdW": [0.0, 0.0, 0.0], "RPBE": [-3.0, -3.3, -3.5], "range": [3.0, 3.3, 3.5], "range_without_RPBE": [0.0, 0.0, 0.0]}}}, "in_rev-vdW-DF2": {"apart": {"CH3CH2OH*": "O to 1 Ir", "CH3CHOH*": "C to 1 Ir; O to 1 Ir", "H*": "H to 1 Ir"}, "along_the_path": {"before": {"eV_against_the_top_on_the_structures_mesh": -0.67, "parting_C5–H7_Å": 1.11, "bonded": "O to 1 Ir"}, "top": {"eV_against_the_top_on_the_structures_mesh": 0.0, "parting_C5–H7_Å": 1.65, "bonded": "C to 1 Ir; H to 1 Ir; O to 1 Ir"}, "after": {"eV_against_the_top_on_the_structures_mesh": -0.16, "parting_C5–H7_Å": 2.16, "bonded": "C to 1 Ir; H to 1 Ir (×2); O to 1 Ir"}}, "at_the_top": {"bonds_to_the_slab_Å": {"C5–Ir(s)": [2.39], "H7–Ir(s)": [1.6], "O8–Ir(s)": [2.16]}, "own_bonds_Å": {"C1–H2": 1.1, "C1–H3": 1.1, "C1–H4": 1.1, "C1–C5": 1.51, "C5–H6": 1.1, "C5–O8": 1.42, "O8–H9": 1.02}, "bader_charge_e": 0.48, "bader_charges_e": {"C1": 0.02, "H2": 0.08, "H3": 0.06, "H4": 0.09, "C5": 0.41, "H6": 0.09, "H7": 0.1, "O8": -1.0, "H9": 0.65}, "work_function_eV": {"the_layer_alone": 8.29, "with_it": 7.06}, "wavenumbers_cm-1": "491i 104 135 214 244 265 304 366 426 522 814 887 954 1026 1042 1135 1273 1357 1378 1413 1427 2167 2808 2918 2940 3019 3044", "to_the_nearest_spectators_Å": ["H9–F(l) 1.57", "H9–F(l) 2.26", "H7–F(l) 2.30"], "structure_Å": "C1 0.00 0.00 3.58; H2 0.90 0.62 3.71; H3 -0.05 -0.73 4.40; H4 -0.89 0.65 3.60; C5 0.10 -0.78 2.29; H6 1.03 -1.37 2.23; H7 0.18 0.73 1.63; O8 -0.98 -1.66 2.08; H9 -1.84 -1.13 2.28; Ir(s) 0.22 0.21 0.12; Ir(s) -1.15 -2.09 -0.02; F(l) -2.59 0.20 1.95; F(l) -3.83 -2.11 1.90; F(l) 1.58 2.53 1.92"}}, "doubts": ["The barrier to getting through the layer from the gas has no estimate here, and may be what limits this step."], "run_times": ["a search for a fragment's layers with the learned potential PET-MAD (118 atoms): 2,085 s on 16 vCPUs (AMD EPYC).", "anneals by molecular dynamics, and relaxations with a learned potential, and not DFT (108 atoms): 127 s on one shared H100.", "relaxations with a learned potential, and not DFT (108 atoms): 1 s on one shared H100.", "rev-vdW-DF2 relaxation of a slab in our DFT code, 5 runs (108 atoms): 71 to 182 s each on 16 vCPUs (AMD EPYC, Intel Xeon).", "rev-vdW-DF2 single point on a slab in our DFT code, with a search for lower electronic states, 4 runs (108 to 117 atoms): 86 to 1,017 s each on 16 vCPUs (AMD EPYC, Intel Xeon).", "a search for a fragment's poses with the learned potential PET-MAD (105 atoms): 680 s on 16 vCPUs (AMD EPYC).", "a search for a step's saddles with the learned potential PET-MAD, 2 runs (105 to 117 atoms): 1,580 to 3,304 s each on 16 vCPUs (AMD EPYC).", "a search for a fragment's poses among spectators with the learned potential PET-MAD (117 atoms): 790 s on 16 vCPUs (Intel Xeon).", "rev-vdW-DF2 search for a saddle and its ends in our DFT code, with the learned potential PET-MAD choosing the steps (117 atoms): 1,775 s on 16 vCPUs (AMD EPYC).", "r²SCAN+rVV10 single point on a slab in our DFT code, with a search for lower electronic states, 2 runs (108 to 117 atoms): 534 to 608 s each on 16 vCPUs (Intel Xeon).", "optB88-vdW single point on a slab in our DFT code, with a search for lower electronic states, 2 runs (108 to 117 atoms): 103 to 262 s each on 16 vCPUs (AMD EPYC, Intel Xeon).", "RPBE single point on a slab in our DFT code, with a search for lower electronic states, 2 runs (108 to 117 atoms): 83 to 102 s each on 16 vCPUs (AMD EPYC).", "rev-vdW-DF2 force constants of an adsorbate by finite differences in our DFT code, 2 runs (117 atoms): 720 to 1,140 s each on 16 vCPUs (AMD EPYC)."]}